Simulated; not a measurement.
{"formula": "La2MgIr3Sb4", "space_group": "P-4m2", "property": "orbital make-up of the electronic states", "method": {"name": "r²SCAN, with Löwdin's projections of the states", "program": "our DFT code", "known_error": "In our tests on 61 crystals, our DFT code and VASP agreed within 0.05 eV on a centre and 1 point on a share nine times in ten, but another choice of orbitals often changes a share by 10 to 60% of itself, and typically moves a centre by 0.1 eV, or by 0.3 for an early metal's d and 0.7 for a metal's p."}, "notes": ["Our DFT code projects the states on free atoms' orbitals, made orthogonal by Löwdin's method, and our own script averages over energy, so counts and shares are approximate.", "A shell's centre is the mean energy of the middle 80% of its filled states, over all its element's atoms, and its marks are the means around their 10% and 90% points. Its count includes its share of the bonds, so a formally empty shell has one too.", "Energies are from the Fermi level, and states are counted down to −12 eV, or −17 for La 5d, Sb 5s and Sb 5p. A shell may have gaps between its marks, so its centre is a mean and needn't be a level. Weight in a distant band can pull a mark far out, and the centre too.", "Densities of states are of both spins, and are converged to about 5%, except beside narrow peaks and in dips. Those at the Fermi level are averaged over about 0.1 eV, so beside a steep edge they take in its tail.", "The rest of the states lies in shells that aren't named, such as most elements' outer s, or in no orbital, as between the atoms. Most metals' empty p shells aren't projected on, so their neighbours' counts and shares take in part of that weight.", "The d shell of La is wide enough to take in part of the neighbours' states, so its weight in the filled states and at the Fermi level can be too high.", "The f shell of La is empty in the free atom, so its count is mixed in from other states, and its weight in the filled states and at the Fermi level depends much on the projection.", "These states are calculated without spin–orbit coupling, which would split Ir 5d and Sb 5p."], "structure": {"cell": {"a": 4.563, "c": 10.902}, "sites": [["La", "2g", 0, 0.5, 0.2569], ["Mg", "1a", 0, 0, 0], ["Ir", "1b", 0.5, 0.5, 0], ["Ir", "2g", 0, 0.5, 0.6174], ["Sb", "1c", 0.5, 0.5, 0.5], ["Sb", "1d", 0, 0, 0.5], ["Sb", "2g", 0, 0.5, 0.8579]], "relaxed_in": "r²SCAN", "starting_structure": "a calculated one from the Alexandria database"}, "values": {"filled_shells": {"La 5d": {"electrons_per_atom": 2.2, "centre_eV": -2.56, "lower_mark_eV": null, "upper_mark_eV": -0.5}, "La 4f": {"electrons_per_atom": 0.2, "centre_eV": -1.61, "lower_mark_eV": -4.8, "upper_mark_eV": -0.2}, "Ir 5d": {"electrons_per_atom": 8.3, "centre_eV": -2.79, "lower_mark_eV": -5.1, "upper_mark_eV": -1.0}, "Sb 5s": {"electrons_per_atom": 1.5, "centre_eV": -10.32, "lower_mark_eV": -11.9, "upper_mark_eV": -5.7}, "Sb 5p": {"electrons_per_atom": 3.5, "centre_eV": -3.99, "lower_mark_eV": -6.3, "upper_mark_eV": -1.1}}, "states_at_the_fermi_level_per_eV_per_atom": 0.35, "mean_states_per_eV_per_atom_in_ranges_from_the_fermi_level": {"−1.5 to 0 eV": 0.62, "−0.3 to 0 eV": 0.4, "0 to 0.3 eV": 0.31, "0 to 1.5 eV": 0.37}, "shares_at_the_fermi_level_percent": {"Ir 5d": 33, "Sb 5p": 24, "La 5d": 23, "La 4f": 6, "Sb 5s": 5, "the rest": 10}, "states_at_the_fermi_level_per_eV_per_atom_of_its_element": {"La 5d": 0.39, "La 4f": 0.097, "Ir 5d": 0.38, "Sb 5s": 0.04, "Sb 5p": 0.21}}, "ground_state": {"method": "r²SCAN", "program": "our DFT code", "energy_above_hull_meV_per_atom": 71, "magnetic_order": "none"}, "notes_on_the_results": {"notes": ["Part of La 5d lies far down, among the s bands, which pull its lower mark down to −7.8 eV, so that isn't given as a value.", "Within 1.5 eV of the Fermi level the density of states, per eV and atom and averaged over about 0.1 eV, is highest (0.87) at the upper end of that range. Within 1.5 eV of the Fermi level it is lowest (0.25) at +0.95 eV."]}, "run_times": {"this_property": ["Our DFT code, r²SCAN single point with density of states (10 atoms, 256 k-points, 1,350-point k-mesh for the density of states): 57 s on 16 vCPUs (Intel Xeon)."]}}